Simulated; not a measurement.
{"formula": "Sc5As2Se2", "space_group": "Cmce", "property": "magnetic moments under pressure", "method": {"name": "r²SCAN, from cells of slightly less and more volume with the shape and atoms relaxed, at 0 K", "program": "dft", "known_error": "In our tests of r²SCAN on three strongly magnetic metals, the net moment's fall with pressure was within 12% of the measured one in two of them, but three times too small in YFe₂, and in 29 crystals whose d ln m/d ln V was 1 or more, another meta-GGA found no magnetic order in half, and typically differed by a factor of two in the rest."}, "caution": "The crystal's structure or ground state is in some doubt; see the notes after the results.", "values": {"log_moment_slope_with_log_volume": 5.44, "hydrostatic_bulk_modulus_GPa": 79.9}, "structure": {"cell": {"a": 13.522, "b": 7.227, "c": 7.246}, "sites": [["Sc", "4a", 0, 0, 0], ["Sc", "16g", 0.1325, 0.1553, 0.3452], ["As", "8f", 0, 0.1481, 0.6461], ["Se", "8d", 0.2002, 0, 0]], "relaxed_in": "r²SCAN", "starting_structure": "a calculated one from the Alexandria database"}, "ground_state": {"method": "r²SCAN", "program": "dft", "energy_above_hull_meV_per_atom": 132, "magnetic_order": "antiferromagnetic"}, "notes_on_the_results": {"notes": ["With 2% less and more volume (steps of 0.02 in ln V), and the shape and atoms relaxed, in the same magnetic order, the pressure changes by +1.67 and −1.52 GPa, which is a bulk modulus of 79.9 GPa. Each 1% of volume changes a by 0.24%, b by 0.38% and c by 0.38%.", "The integral of the spin density's size, which is 0.19 μB per atom, changes by −11.75% when squeezed and by +10.02% when stretched, so d ln m/d ln V is 5.44.", "The remaining notes are on the crystal's structure and ground state.", "DFT often gives a metal weak moments that the real one lacks, so this one's may not be real."]}, "run_times": {"this_property": ["r²SCAN relaxation in a fixed cell, 6 runs (36 atoms, 144 k-points, spin-polarised): from 60 s (1 step) to 2.7 min (4 steps) on 16 vCPUs (Intel Xeon), summing to 13 min."]}}